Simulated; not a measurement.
{"series": "Capture at the levels of Lu_Hf–N_O in monoclinic HfO₂", "what_changes": "the charge", "about": "These values are gathered from the members' own records, and the series may have further members that aren't given here. A pair of members is compared in the methods that have both. The methods disagree on it if two put it in opposite orders, each by more than any stated margin, and it's otherwise too close to tell if one is within that margin. Signs are counted likewise. A percentage is null where the mean size is within the margin. Agreement between methods doesn't show that they're right.", "quantities": [{"quantity": "the level above the valence band, in eV", "methods_and_checks": ["DFT, in supercells of 120 to 224 sites, with the screened hybrid HSE06, r²SCAN with 1/ε∞ of exact exchange (DD-r²SCAN), the middle-range hybrid HISS and plain r²SCAN. Each has its own band edges and its own curves, along the line between the two charges' minima. A small v is a vacancy. HSE06's levels passed their lab check, missing 55 measured ones, mostly in Si, Ge and GaN, by 0.13 eV on average (10% of the gap), while HISS's and r²SCAN's failed it. HSE06's differences within a host missed by 0.14 eV, nearly their own mean size, its only three in oxides were about 0.4 eV too shallow, and no gate oxide or silicon nitride was checked."], "members": [{"member": "(+3/+2)", "note": "It lies on site 2 of O's 2 kinds (3 Hf at a mean 2.08 Å in the crystal). Its own record has further notes. In Lu_Hf–N_O(+3), N has left its site.", "HSE06": 1.45, "DD-r²SCAN": 1.89, "HISS": 1.96, "r²SCAN": 0.69}, {"member": "(+2/+1)", "note": "It lies on site 2 of O's 2 kinds (3 Hf at a mean 2.08 Å in the crystal). Its own record has further notes.", "HSE06": 1.64, "DD-r²SCAN": 1.87, "HISS": 2.08, "r²SCAN": 0.75}, {"member": "(+1/0)", "note": "It lies on site 2 of O's 2 kinds (3 Hf at a mean 2.08 Å in the crystal). 0 is never the stable charge. Its own record has further notes.", "HSE06": 2.27, "DD-r²SCAN": 2.75, "HISS": 2.87, "r²SCAN": 1.52}, {"member": "(0/-1)", "note": "It lies on site 1 of O's 2 kinds (4 Hf at a mean 2.20 Å in the crystal). 0 is never the stable charge. -1 is never the stable charge. Its own record has further notes.", "HSE06": 2.11, "DD-r²SCAN": 2.34, "HISS": 2.58}]}, {"quantity": "the mean of the two charges' relaxation energies, in eV", "methods_and_checks": ["DFT, in supercells of 120 to 224 sites, with the screened hybrid HSE06, r²SCAN with 1/ε∞ of exact exchange (DD-r²SCAN), the middle-range hybrid HISS and plain r²SCAN. Each has its own band edges and its own curves, along the line between the two charges' minima. A small v is a vacancy. These missed their lab check: 20 in HSE06, mostly in GaN, were too large by 0.17 eV on average (53% of their mean), as an offset and not a factor, though changes within a host were good to 28%."], "members": [{"member": "(+3/+2)", "note": "It lies on site 2 of O's 2 kinds (3 Hf at a mean 2.08 Å in the crystal). Its own record has further notes. In Lu_Hf–N_O(+3), N has left its site. r²SCAN's rests on an extended curve.", "DD-r²SCAN": 1.42, "HISS": 1.48, "r²SCAN": 1.24}, {"member": "(+2/+1)", "note": "It lies on site 2 of O's 2 kinds (3 Hf at a mean 2.08 Å in the crystal). Its own record has further notes.", "HSE06": 2.87, "DD-r²SCAN": 3.05, "HISS": 3.25, "r²SCAN": 2.48}, {"member": "(+1/0)", "note": "It lies on site 2 of O's 2 kinds (3 Hf at a mean 2.08 Å in the crystal). 0 is never the stable charge. Its own record has further notes.", "HSE06": 1.3, "DD-r²SCAN": 1.34, "HISS": 1.4, "r²SCAN": 1.16}, {"member": "(0/-1)", "note": "It lies on site 1 of O's 2 kinds (4 Hf at a mean 2.20 Å in the crystal). 0 is never the stable charge. -1 is never the stable charge. Its own record has further notes. HSE06's, HISS's and r²SCAN's rest on an extended curve.", "HSE06": 3.24, "DD-r²SCAN": 3.3, "HISS": 3.66, "r²SCAN": 2.71}]}, {"quantity": "the classical barrier to capturing an electron, in eV, where the level is in the gap and the curves give one under 2.5", "methods_and_checks": ["DFT, in supercells of 120 to 224 sites, with the screened hybrid HSE06, r²SCAN with 1/ε∞ of exact exchange (DD-r²SCAN), the middle-range hybrid HISS and plain r²SCAN. Each has its own band edges and its own curves, along the line between the two charges' minima. A small v is a vacancy. These missed their lab check: half of 16 in HSE06 were 0.12 to 2.3 eV where the measured activation energy is under 0.09, so a high one doesn't show that the real capture is slow."], "members": [{"member": "(+3/+2)", "note": "It lies on site 2 of O's 2 kinds (3 Hf at a mean 2.08 Å in the crystal). Its own record has further notes. In Lu_Hf–N_O(+3), N has left its site."}, {"member": "(+2/+1)", "note": "It lies on site 2 of O's 2 kinds (3 Hf at a mean 2.08 Å in the crystal). Its own record has further notes. HSE06's, DD-r²SCAN's, HISS's and r²SCAN's rest on an extended curve.", "HSE06": 0.01, "DD-r²SCAN": 0.0, "HISS": 0.03, "r²SCAN": 0.0}, {"member": "(+1/0)", "note": "It lies on site 2 of O's 2 kinds (3 Hf at a mean 2.08 Å in the crystal). 0 is never the stable charge. Its own record has further notes."}, {"member": "(0/-1)", "note": "It lies on site 1 of O's 2 kinds (4 Hf at a mean 2.20 Å in the crystal). 0 is never the stable charge. -1 is never the stable charge. Its own record has further notes. HSE06's, DD-r²SCAN's, HISS's and r²SCAN's rest on an extended curve.", "HSE06": 0.01, "DD-r²SCAN": 0.0, "HISS": 0.02, "r²SCAN": 0.01}]}, {"quantity": "the classical barrier to capturing a hole, in eV, where the level is in the gap and the curves give one under 2.5", "methods_and_checks": ["DFT, in supercells of 120 to 224 sites, with the screened hybrid HSE06, r²SCAN with 1/ε∞ of exact exchange (DD-r²SCAN), the middle-range hybrid HISS and plain r²SCAN. Each has its own band edges and its own curves, along the line between the two charges' minima. A small v is a vacancy. These missed their lab check: half of 16 in HSE06 were 0.12 to 2.3 eV where the measured activation energy is under 0.09, so a high one doesn't show that the real capture is slow."], "members": [{"member": "(+3/+2)", "note": "It lies on site 2 of O's 2 kinds (3 Hf at a mean 2.08 Å in the crystal). Its own record has further notes. In Lu_Hf–N_O(+3), N has left its site. HSE06's and r²SCAN's rest on an extended curve.", "HSE06": 0.0, "DD-r²SCAN": 0.04, "HISS": 0.04, "r²SCAN": 0.06}, {"member": "(+2/+1)", "note": "It lies on site 2 of O's 2 kinds (3 Hf at a mean 2.08 Å in the crystal). Its own record has further notes.", "HSE06": 0.01, "DD-r²SCAN": 0.0, "HISS": 0.0}, {"member": "(+1/0)", "note": "It lies on site 2 of O's 2 kinds (3 Hf at a mean 2.08 Å in the crystal). 0 is never the stable charge. Its own record has further notes. DD-r²SCAN's and r²SCAN's rest on an extended curve.", "r²SCAN": 0.04}, {"member": "(0/-1)", "note": "It lies on site 1 of O's 2 kinds (4 Hf at a mean 2.20 Å in the crystal). 0 is never the stable charge. -1 is never the stable charge. Its own record has further notes.", "HSE06": 0.04, "DD-r²SCAN": 0.01, "HISS": 0.02}]}]}